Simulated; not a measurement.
{"formula": "LiAcCrH6", "space_group": "P-6m2", "property": "magnetocrystalline anisotropy and orbital moments", "method": {"name": "r²SCAN with spin–orbit coupling, in the projected form, by second variation, summed by tetrahedra", "program": "dft", "known_error": "On 20 ferromagnetic metals in our tests, given their measured structures and orders, it had the measured easy direction for 16 and the anisotropy constant within a factor of two for 10, but another order can reverse its sign. r²SCAN has no unique form for spins that can tilt. On 60 random magnets with small cells, in the DFT code but with smearing, older PAW data and coarser k-meshes, the spin–orbit part in its multicollinear form, which we trust less, differed from the projected form's by a median of 21%, and had the other sign for 6. In the projected form, second variation came within 10% of self-consistent runs for 56 of the 58 of those that had both."}, "notes": ["The anisotropy field is 2K/M, the magnetic hardness is √(K/μ₀M²), and the bound on the energy product is for a coercivity as large as that field.", "With so heavy an element, second variation can be a third off a self-consistent result.", "The anisotropy is for 0 K, and includes the dipolar energy. We haven't tested the orbital moments against measurements.", "The remaining notes are on the crystal's structure and ground state.", "r²SCAN can give a metal moments that are too large, or that the real one lacks, and can choose the wrong order.", "r²SCAN puts the magnetic metals Cr, Fe and Co too low in energy beside many of their compounds, so this crystal's energy above the hull may be too high."], "values": {"anisotropy_constant_MJ_per_m3": 1.56, "anisotropy_energy_meV_per_magnetic_atom": 0.89, "easy_axis": "c", "direction_is_clear_of_the_k_point_error": true, "anisotropy_field_T": 11, "magnetic_hardness_parameter": 3.99, "bound_on_the_energy_product_kJ_per_m3": 25, "spin_magnetisation_T": 0.35, "orbital_moments_μB": {"spins along c": {"Cr": -0.01}, "spins along a": {"Cr": -0.021}}}, "structure": {"cell": {"a": 4.725, "c": 4.715}, "sites": [["Li", "1a", 0, 0, 0], ["Ac", "1d", "1/3", "2/3", 0.5], ["Cr", "1e", "2/3", "1/3", 0], ["H", "6n", 0.8228, 0.1772, 0.2444]], "relaxed_in": "r²SCAN", "starting_structure": "a calculated one from the Alexandria database"}, "ground_state": {"method": "r²SCAN", "program": "dft", "energy_above_hull_meV_per_atom": 17, "magnetic_order": "ferromagnetic"}, "notes_on_the_results": {"notes": ["Spin–orbit coupling is added to the collinear state by second variation. In r²SCAN the spin moments within atomic spheres are Cr 1.98 μB.", "The easy axis is c. Spins at right angles to it, along a, cost 0.89 meV per magnetic atom more, so K = 1.56 MJ/m³, to within about 0.04 from the k-points and how they are summed.", "In meV per magnetic atom, the energy along a less that along c is made of +0.88 from spin–orbit coupling in second variation with smearing, +0.01 from removing the smearing and +0.00 from the dipolar fields between the atoms (without a sample's shape). Half the change in each element's spin–orbit energy is Li +0.00, Ac +0.99, Cr −0.14, H +0.00. That splits what two elements cause together equally between them, and would add up to the first part if second order were exact.", "Orbital moments are means over a site's atoms, projected on orthogonalised (Löwdin) atomic orbitals, in second variation, and positive where parallel to the atom's spin.", "The dipolar part is summed over the spin density of the run without spin–orbit coupling. It leaves out each atom's field on itself, taking an atom to be all the points that lie nearest to it. With touching spheres as the atoms, it would be −0.02 meV per magnetic atom, in place of +0.00.", "In its projected form, r²SCAN sees the spin density only along the direction that is being tested, so a tilt of the spins away from that direction has no exchange field.", "The finest k-mesh has 13,824 points. The directions' energies are summed on it by tetrahedra, which have no smearing but converge more slowly with the k-mesh. The density, the spin and orbital moments and the elements' shares have a Gaussian smearing of 0.1 eV. The PAW data and the cutoff, of 561 eV, are the defaults of the DFT code."]}, "run_times": {"this_property": ["r²SCAN single point (9 atoms, 8×8×8 k-mesh, spin-polarised): 28 s on 4 vCPUs (Intel Xeon).", "NumPy and SciPy, dipolar sum over the spin density: 8 s on 4 vCPUs (Intel Xeon).", "r²SCAN single point with force-theorem magnetic anisotropy, continued from the converged state, 2 runs (9 atoms, 8×8×8 k-mesh, spin-polarised): 2.8 min (16×16×16 k-mesh for the non-self-consistent bands) and 4.8 min (24×24×24 k-mesh for the non-self-consistent bands) on 4 vCPUs (Intel Xeon).", "Together these used 33 vCPU-minutes."]}}